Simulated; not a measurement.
{"formula": "Ca2ScNi7P3", "space_group": "I-4m2", "property": "orbital make-up of the electronic states", "method": {"name": "r²SCAN, with Löwdin's projections of the states", "program": "our DFT code", "known_error": "In our tests on 61 crystals, our DFT code and VASP agreed within 0.05 eV on a centre and 1 point on a share nine times in ten, but another choice of orbitals often changes a share by 10 to 60% of itself, and typically moves a centre by 0.1 eV, or by 0.3 for an early metal's d and 0.7 for a metal's p."}, "notes": ["Our DFT code projects the states on free atoms' orbitals, made orthogonal by Löwdin's method, and our own script averages over energy, so counts and shares are approximate.", "A shell's centre is the mean energy of the middle 80% of its filled states, over all its element's atoms, and its marks are the means around their 10% and 90% points. Its count includes its share of the bonds, so a formally empty shell has one too.", "Energies are from the Fermi level, and states are counted down to −12 eV, or −17 for Sc 3d and P 3p. A shell may have gaps between its marks, so its centre is a mean and needn't be a level. Weight in a distant band can pull a mark far out, and the centre too.", "Densities of states are of both spins, and are converged to about 5%, except beside narrow peaks and in dips. Those at the Fermi level are averaged over about 0.1 eV, so beside a steep edge they take in its tail.", "The rest of the states lies in shells that aren't named, such as most elements' outer s, or in no orbital, as between the atoms. Most metals' empty p shells aren't projected on, so their neighbours' counts and shares take in part of that weight.", "The empty d shell of Ca is projected on for the shares, and not for the counts.", "The d shells of Ca and Sc are wide enough to take in part of the neighbours' states, so their weight in the filled states and at the Fermi level can be too high."], "structure": {"cell": {"a": 3.854, "c": 24.785}, "sites": [["Ca", "4e", 0, 0, 0.1641], ["Sc", "2a", 0, 0, 0], ["Ni", "2b", 0, 0, 0.5], ["Ni", "4e", 0, 0, 0.291], ["Ni", "4f", 0, 0.5, 0.0705], ["Ni", "4f", 0, 0.5, 0.5712], ["P", "2c", 0, 0.5, 0.25], ["P", "4e", 0, 0, 0.3814]], "relaxed_in": "r²SCAN", "starting_structure": "a calculated one, made by putting other elements into a structure from the Materials Project or the Crystallography Open Database and relaxing it with the learned potential PET-OMat"}, "values": {"filled_shells": {"Sc 3d": {"electrons_per_atom": 2.0, "centre_eV": -2.54, "lower_mark_eV": -4.4, "upper_mark_eV": -0.9}, "Ni 3d": {"electrons_per_atom": 8.9, "centre_eV": -2.0, "lower_mark_eV": -3.7, "upper_mark_eV": -0.9}, "P 3p": {"electrons_per_atom": 4.2, "centre_eV": -4.25, "lower_mark_eV": -5.9, "upper_mark_eV": -0.9}}, "states_at_the_fermi_level_per_eV_per_atom": 0.49, "mean_states_per_eV_per_atom_in_ranges_from_the_fermi_level": {"−1.5 to 0 eV": 1.14, "−0.3 to 0 eV": 0.56, "0 to 0.3 eV": 0.4, "0 to 1.5 eV": 0.36}, "shares_at_the_fermi_level_percent": {"Ni 3d": 63, "P 3p": 18, "Ca 3d": 6, "Sc 3d": 3, "the rest": 10}, "states_at_the_fermi_level_per_eV_per_atom_of_its_element": {"Ca 3d": 0.2, "Sc 3d": 0.17, "Ni 3d": 0.58, "P 3p": 0.38}}, "ground_state": {"method": "r²SCAN", "program": "our DFT code", "energy_above_hull_meV_per_atom": 40, "magnetic_order": "none"}, "notes_on_the_results": {"notes": ["Within 1.5 eV of the Fermi level the density of states, per eV and atom and averaged over about 0.1 eV, is highest (2.41) at the lower end of that range. Within 1.5 eV of the Fermi level it is lowest (0.27) at +1.45 eV."]}, "run_times": {"this_property": ["Our DFT code, r²SCAN single point with density of states, 2 runs (13 atoms, 9×9×9 k-mesh, 17×17×17 k-mesh for the density of states): 90 s to 1.9 min each on 16 vCPUs (AMD EPYC).", "Of these, the runs added for the analysis of the shells (methods run: r²SCAN) used 30 vCPU-minutes.", "Of these, the runs added for the analysis of the Fermi level (methods run: r²SCAN) used 24 vCPU-minutes.", "A calculation may also rest on runs that weren't added for it."]}}